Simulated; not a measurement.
{"formula": "Ca2MgCu", "space_group": "Cmcm", "property": "relaxed structure and formation energy", "method": {"name": "r²SCAN", "program": "dft", "known_error": "On alloys and other crystals with few anions or none in our tests, it missed measured formation enthalpies by 0.05 eV per atom and volumes by 1.5% on average. Its competing phases and elements may have used any of our builds. Put on one zero, their energies agreed within 0.13 meV per atom in nine of ten, but about one magnetic run in fifty ended in another state."}, "notes": ["A learned potential took the relaxation's first steps, and DFT finished it. No distortion of lower symmetry was looked for, except any that an order of spins or orbitals brings, so the crystal may be unstable against one.", "The hull is built from a list of measured and predicted phases of these elements, in the same method. Most of those were relaxed by a learned potential and then loosely by DFT, which in a few left the potential's cell as it was.", "In our tests the cohesive energies of 22 transition metals missed by 0.4 eV per atom on average, and a compound carries its elements' errors in proportion.", "The states at the Fermi level are averaged over about 0.1 eV.", "The formation energy is relative to fcc Ca, hcp Mg and fcc Cu.", "Our list of phases has no other structure of this formula, so none was compared."], "values": {"formation_energy_eV_per_atom": -0.034, "energy_above_hull_meV_per_atom": 73, "cohesive_energy_eV_per_atom": 2.48, "band_gap_eV": 0.0, "states_at_fermi_level_per_eV_per_atom": 0.72, "unenhanced_sommerfeld_coefficient_mJ_per_K2_per_mol_of_atoms": 1.69, "density_g_per_cm3": 2.58, "volume_Å3_per_atom": 27.02, "magnetic_order": "none", "dimensions_of_bonding": 3, "is_polar": false, "nearest_neighbours_Å": {"Mg–Cu": 2.68, "Ca–Cu": 3.05}, "neighbours": {"Ca": "3 Cu (2 at 3.05 and 1 at 3.16 Å), 6 Ca at 3.44 to 3.71 Å and 4 Mg (2 at 3.53 and 2 at 3.67 Å)", "Mg": "2 Cu at 2.68 Å (88° apart) and 8 Ca (4 at 3.53 and 4 at 3.67 Å)", "Cu": "2 Mg at 2.68 Å (88° apart) and 6 Ca (4 at 3.05 and 2 at 3.16 Å)"}, "shortest_distances_of_other_pairs_Å": {"Mg–Mg": 3.71, "Cu–Cu": 3.71}, "lowest_mixture_of_other_formulas": [{"formula": "Ca2Cu", "space_group": "Pnma", "share_of_atoms": 0.375, "formation_energy_eV_per_atom": -0.084, "structure_is_from": "the Materials Project"}, {"formula": "CaMg2", "space_group": "P6_3/mmc", "share_of_atoms": 0.375, "formation_energy_eV_per_atom": -0.131, "structure_is_from": "the Materials Project"}, {"formula": "CaCu", "space_group": "P2_1/m", "share_of_atoms": 0.25, "formation_energy_eV_per_atom": -0.108, "structure_is_from": "the Materials Project"}], "energy_above_that_mixture_meV_per_atom": 73}, "structure": {"cell": {"a": 3.706, "b": 12.583, "c": 9.272}, "sites": [["Ca", "8f", 0, 0.1345, 0.0646], ["Mg", "4c", 0, 0.4233, 0.25], ["Cu", "4c", 0, 0.7695, 0.25]], "relaxed_in": "r²SCAN", "before_relaxation": {"source": "a calculated one from the Alexandria database", "space_group": "Cmcm", "cell": {"a": 3.603, "b": 12.818, "c": 9.378}, "sites": [["Ca", "8f", 0, 0.1337, 0.063], ["Mg", "4c", 0, 0.4293, 0.25], ["Cu", "4c", 0, 0.7688, 0.25]]}}, "notes_on_the_results": {"notes": ["No lower state came from starting with parallel or opposed spins."]}, "run_times": {"relaxation_and_ground_state": ["The learned potential PET-MAD, first guess at the structure, which DFT may not use (8 atoms): 11 s on 4 vCPUs (AMD EPYC).", "r²SCAN single point, 9 runs (8 atoms): from 6 s (192 k-points, light settings) to 30 s (432 k-points) on 4 vCPUs (AMD EPYC), summing to 2.2 min.", "r²SCAN single point, 2 runs (16 atoms, 96 k-points, spin-polarised, light settings): 14 to 23 s each on 16 vCPUs (AMD EPYC).", "r²SCAN relaxation, 2 runs (8 atoms): 10 s (160 k-points, 5 steps) and 16 s (432 k-points, 6 steps) on 16 vCPUs (AMD EPYC).", "r²SCAN single point with band energies (8 atoms, 288 k-points, bands at 187 k-points): 9 s on 16 vCPUs (AMD EPYC).", "Together these used 29 vCPU-minutes."]}}